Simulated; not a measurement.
{"formula": "CaRh2O4", "space_group": "Pnma", "property": "electric field gradients and quadrupole couplings", "method": {"name": "r²SCAN", "program": "dft", "known_error": "In our tests on 74 crystals, 83 quadrupole couplings of various elements lay typically 10% from the measured ones, and within 25% four times in five, though small ones can be far off."}, "notes": ["The gradients are for atoms at rest. Vzz is the tensor's principal value of largest size. A coupling is the size of eQVzz/h, for the isotope's tabulated quadrupole moment Q (Stone, IAEA, INDC(NDS)-0833, 2021). A site's number counts its element's sites in the structure's order.", "The remaining notes are on the crystal's structure and ground state.", "In our tests on compounds of Rh, Ir, Pd, Pt or Au with oxygen or a halogen, the gap in r²SCAN was typically 30 to 50% narrower than HSE06's, which may itself be too wide."], "structure": {"cell": {"a": 9.027, "b": 3.116, "c": 10.775}, "sites": [["Ca", "4c", 0.2348, 0.25, 0.161], ["Rh", "4c", 0.0529, 0.25, 0.3838], ["Rh", "4c", 0.0911, 0.25, 0.9019], ["O", "4c", 0.0878, 0.25, 0.5733], ["O", "4c", 0.307, 0.25, 0.8323], ["O", "4c", 0.3818, 0.25, 0.5275], ["O", "4c", 0.4597, 0.25, 0.2888]], "relaxed_in": "r²SCAN", "starting_structure": "a measured one from the Crystallography Open Database"}, "values": {"sites": {"Ca": {"Vzz_1e21_V_per_m2": -0.96, "asymmetry": 0.16, "isotope": "43Ca", "quadrupole_coupling_size_MHz": 0.946, "highest_NQR_line_MHz": 0.202}, "Rh1": {"Vzz_1e21_V_per_m2": -2.72, "asymmetry": 0.45}, "Rh2": {"Vzz_1e21_V_per_m2": -4.13, "asymmetry": 0.47}, "O1": {"Vzz_1e21_V_per_m2": -4.42, "asymmetry": 0.35, "Vzz_axis": "at 57° to its shortest bond (to Rh)", "isotope": "17O", "quadrupole_coupling_size_MHz": 2.73, "highest_NQR_line_MHz": 0.801}, "O2": {"Vzz_1e21_V_per_m2": -7.28, "asymmetry": 0.29, "Vzz_axis": "along c", "isotope": "17O", "quadrupole_coupling_size_MHz": 4.51, "highest_NQR_line_MHz": 1.33}, "O3": {"Vzz_1e21_V_per_m2": -4.76, "asymmetry": 0.24, "Vzz_axis": "at 59° to its shortest bond (to Rh)", "isotope": "17O", "quadrupole_coupling_size_MHz": 2.95, "highest_NQR_line_MHz": 0.875}, "O4": {"Vzz_1e21_V_per_m2": -12.8, "asymmetry": 0.28, "Vzz_axis": "at 86° to its shortest bond (to Rh)", "isotope": "17O", "quadrupole_coupling_size_MHz": 7.92, "highest_NQR_line_MHz": 2.34}}}, "ground_state": {"method": "r²SCAN", "program": "dft", "energy_above_hull_meV_per_atom": 0, "magnetic_order": "none"}, "notes_on_the_results": {"notes": ["By Löwdin's projections, O2's p orbital along the axis of Vzz holds 1.76 electrons, and the two across it 1.59 each on average; O3's p orbital along the axis of Vzz holds 1.70 electrons, and the two across it 1.61 each on average; O4's p orbital along the axis of Vzz holds 1.85 electrons, and the two across it 1.55 each on average. These counts move charge from anions to cations, so they compare only between sites with like neighbours, and to about 0.03 electron. In our tests such counts followed large changes of a gradient, but not always those of about 10%."]}, "run_times": {"this_property": ["r²SCAN single point with electric field gradients (28 atoms, 120 k-points): 14 s on 16 vCPUs (AMD EPYC).", "r²SCAN single point (28 atoms, 120 k-points): 14 s on 16 vCPUs (AMD EPYC).", "Together these used 7.5 vCPU-minutes."]}}